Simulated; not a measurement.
{"formula": "Ba3LaAu2Ga6", "space_group": "P6/mmm", "property": "optical response and colour of a metal", "method": {"name": "r²SCAN", "program": "dft", "known_error": "In our tests on 21 metals, its reflectance near 633 nm missed the measured one by 4 percentage points in the median, but by 19 to 28 in copper, TiN and AuAl₂, and in an earlier test by 38 in VN."}, "notes": ["The spectrum is that of independent particles, without local fields or spin–orbit coupling. The free electrons' damping isn't calculated, but taken as 0.1 eV. The transitions between bands are smeared by 0.1 eV, and their lifetimes, which would smooth peaks and dips, are left out.", "A reflectance is a flat surface's at normal incidence, and the colour is that of its mirror reflection in daylight. They and ε are means over polarisations. The film is free-standing and has that mean ε, and the sunlight is AM1.5G. The sphere is far smaller than the wavelength, and a value for a range is a mean over photon energy. The dip is the lowest clear local minimum from 390 to 750 nm, and its place is only rough.", "r²SCAN misplaces the f levels of La, so the transitions from or to them are unreliable.", "The lowest plasmon is taken as the first energy at which ε₁ rises through zero with an ε₂ under 2, or under 5 if that zero is sharp. The strongest peak of energy loss can lie far higher. Over 8 eV ε₁ often grazes zero, so the plasmon can be many eV wide, and another zero could have counted. Its energy hasn't been tested against measurement."], "structure": {"cell": {"a": 8.954, "c": 4.747}, "sites": [["Ba", "3f", 0.5, 0, 0], ["La", "1a", 0, 0, 0], ["Au", "2d", "1/3", "2/3", 0.5], ["Ga", "6m", 0.1599, 0.3198, 0.5]], "relaxed_in": "r²SCAN", "starting_structure": "a calculated one, made by putting other elements into a structure from the Materials Project or the Crystallography Open Database and relaxing it with the learned potential PET-OMat"}, "values": {"unscreened_plasma_energy_of_free_electrons_eV": 3.19, "least_unscreened_plasma_energy_over_polarisations_eV": 2.55, "polarisation_of_plasmon_and_onset": "across c", "lowest_plasmon_eV": 10.56, "interband_onset_eV": null, "reflectance_percent": {"450 nm": 34, "550 nm": 52, "633 nm": 53, "650 nm": 54}, "permittivity_at_633_nm": {"ε1": -4.6, "ε2": 11}, "dip_in_reflectance": {"wavelength_nm": 420, "reflectance_percent": 30}, "interband_ε2": {"0.5 eV": 38, "0.75 eV": 28, "1 eV": 29, "1.25 eV": 27, "1.5 eV": 19, "2 eV": 11, "3 eV": 6.8, "5 eV": 8.3}, "plasmonic_quality_−ε1/ε2_at_633_nm": 0.43, "colour_CIELAB": {"L*": 76, "a*": -4, "b*": 18, "C*": 18}, "sunlight_absorbed_by_an_opaque_piece_percent": 47, "daylight_through_a_10_nm_film_percent": 45, "width_of_hyperbolic_range_eV": 0.0, "absorption_of_a_small_sphere_in_water_um2_per_um3": {"400 to 700 nm": 24, "700 to 1350 nm": 6.7}, "mean_interband_ε2_from_800_to_2500_nm": 27}, "ground_state": {"method": "r²SCAN", "program": "dft", "energy_above_hull_meV_per_atom": 60, "magnetic_order": "none"}, "notes_on_the_results": {"notes": ["The free electrons' plasma energy is 3.19 eV (3.5 across c and 2.6 along c). The plasmon is given for light polarised across c, where the crystal conducts best. That polarisation's ε₁ first rises through zero at 2.83 eV, but with an ε₂ of 6.4 that is too damped to count as a plasmon. The lowest zero that is sharp, or has little loss, is the plasmon at 10.56 eV.", "Up to 8 eV, the mean ε₂ of the transitions between bands has a local peak of 8.9 at 3.6 eV. For light polarised across c, the ε₂ of the transitions between bands is already over 1 at 0.3 eV, the lowest energy that is looked at, so no onset is given. A clear window, in which it stays under 1 just above the plasmon, is looked for only where the plasmon lies under 5 eV.", "At 633 nm, by axis, ε is −9.5 + 13i across c and 5.1 + 7.0i along c. Depending on the polarisation, it reflects 65% across c and 30% along c, a contrast of 35 points.", "Between 0.5 and 5 eV, a small sphere of it in water absorbs with its most prominent peak at 2.57 eV, where its cross-section for each volume is 36 μm² per μm³ and ε is −2.5 + 6.1i for the polarisation that absorbs most. By 5 eV that cross-section has risen further, to 57. The sphere's plasmon needs ε₁ near −3.5 and a small ε₂.", "From 0.87 eV to 2.83 eV, ε₁ is negative for one polarisation and positive for another, and that is the widest of several such stretches. But to count as hyperbolic it has to be larger in size than ε₂ in both, and no such range is 0.05 eV wide. Within that stretch it comes nearest at 1.92 eV, where ε is −10 + 13i across c and 5.0 + 6.8i along c."]}, "run_times": {"this_property": ["r²SCAN single point with independent-particle optics (12 atoms, 225 k-points, 198 bands, k·p interpolation between the k-points): 2.0 min on 4 vCPUs (AMD EPYC)."]}}